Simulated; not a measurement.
{"film": "amorphous In–Zn oxide (In:Zn = 2:1)", "defect": "a doubly ionised oxygen vacancy", "series": "Oxygen vacancies in whole cells of amorphous In–Ga–Zn oxides, from film to film", "method": "Plane-wave PAW DFT in our DFT code, at the one k-point (¼, ¼, ¼) and at the film's own fixed lattice. r²SCAN found the structures, with the middle of a smooth cutoff at 330 eV in the searches and then at 540 eV. HSE06, DD-PBE0 and HISS are single points at those structures, at 510 eV. DD-PBE0 has 1/ε∞ = 0.246 of exact exchange, by the film's calculated ε∞, and HISS is a double range-separated hybrid. An even number of electrons was relaxed without spin, and then tested for a lower magnetic state in r²SCAN, but not in the hybrids. \"HSE06, relaxed\" has each structure converged again in HSE06. The search alone was at the k-point (½, ½, ½). A site is named by the metals about its O in the perfect film. A vacancy's site is the O's place that is left over when all O are matched to those by the least movement. The vacancy was relaxed at every O, and again with each near O halfway into it. Further starts came from a learned potential, which relaxed nine hard shakes at every O, and annealed the 16 lowest sites for 16 ps at up to 900 K. The neutral vacancy was relaxed at every O and about the lowest ionised forms, with metals drawn together, but had no anneal of its own, which may raise the level. A neutral form counts only if it keeps its electrons, though one that gives them to the conduction band may lie lower. A minimum or a hop wasn't kept if its atoms that move over 0.5 Å (16 or more, for a neutral form) form a chain across the cell, and so join their own images. A glass can relax for good when it's disturbed. So at low or limiting minima the defect was undone and the film relaxed, and any gain of over 0.05 eV was added back there, and at each minimum that is nearer to that film than to the first. That test can miss a gain, so a low site may still owe some of its depth to one. It can also find a gain that a form hadn't taken, which puts that form too high. A vacancy's O was put back in its own place and in other holes, 24 of them for the lowest sites. A minimum's chain across the cell was counted from the first film. But once the search had ended, up to two refused minima of charge +2 were tested further, if they lay over 0.05 eV under the lowest and had no chain as counted from a film that had relaxed for good. Each was kept if it stayed that low after more tests for a gain, and also after allowing for its change against plain vacancies in a cell four times as large. A gain that those tests found was also added back at any kept minimum that is nearer to its film than to every earlier one. The table's energies are r²SCAN single points at 540 eV on the search's structures. An O's lowest minimum may also be one that the search for hops came upon, and the low sites were searched hardest. The cell's lowest were relaxed again at 540 eV. A linear fit of ours, of the hybrids' energies to interatomic distances, then picked any further minima of charge +2 that a hybrid might put under the lowest, and up to three of those were converged too. One was passed over if it lay in another relaxed film, or if its own or a neighbour's undoing showed a gain in r²SCAN, or by that fit one of over half its depth in a hybrid. No value is the fit's. A formation energy has the Fermi level at the same method's conduction edge, with the atoms at rest, counts O from ½O₂ and H from ½H₂, and has Kumagai and Oba's correction for a charge's images, as the mean over the cell's converged structures at that charge. The level is the Fermi level at which the lowest forms that were found at the two charges tie, wherever they lie in the cell. It's counted from that edge, so one in the gap is negative. Lengths, charges and harmonic wavenumbers are r²SCAN's. In, Ga and Zn count as bonded to O within 2.65, 2.35 and 2.5 Å, and to H within 2.45, 2.2 and 2.25. A bond to O is broken or made if it passes that by 0.15 Å on both sides.", "film's_making": "The film is modelled by 8 cubic, periodic and stoichiometric cells of 168 atoms, with no surface and no hydrogen of their own. A learned potential cooled each from a melt, at 30 K/ps from 1,900 to 700 K, at no pressure. Most compositions were cooled more slowly, but those like this one then tend to crystallise. r²SCAN relaxed the cells to zero pressure, though a cube keeps a shear stress of about 1 GPa, and aged them: it put a vacancy (neutral, and +2) or a proton at each O, or a hydride beside each metal atom, relaxed, undid that and relaxed again, and kept any form that was over 0.04 eV lower with no O–O or metal–metal bond. A wider search can still find lower ones. A sputtered or ALD film isn't made so, and its structure may differ.", "known_errors": "In six cells of different compositions, r²SCAN's search for the ionised vacancy went on with more starts at every O, about 65% more hops and a longer anneal at 1,000 K, which lowered the lowest site in two, by 0.05 and 0.15 eV (2 and 10% of the long-range barrier). None of those cells was of lowered density. A minimum that is nearer to several relaxed films than to the first takes the greatest of their gains, which may be too much. At the search's own sites every method takes r²SCAN's gain, which the lowest has in about a third of the cells. Some of a site's depth in a hybrid may be a gain of the film's that r²SCAN lacks. The remaining tests were of defects at single sites in such films. Forms in five compositions were relaxed again in cells eight times as large, in r²SCAN at the lower cutoff and with no new search. Some bare vacancies then gave their electrons to the band, and fell by 0.4 to 1.5 eV (30% of r²SCAN's gap or more), so the small cell can hold forms that a film wouldn't. They were all three neutral ones whose filled level lay within 0.3 eV of the conduction edge, three of 13 from there to 0.7, and seven of nine at +1 within 0.6, but none of 13 deeper forms. With electrons kept at the defect, 39 levels moved by 0.05 eV (root mean square; 4% of that gap), and 81 formation energies by 0.06, but 20 others, in which more than five atoms move over 0.5 Å, by 0.18 (15%). At the same structures, 16 r²SCAN levels differed in VASP by 0.04 eV, and 40 formation energies by 0.07 (root mean squares; 3 and 5% of the gap). From each method's conduction edge, 29 levels lay on average 0.57 eV higher in r²SCAN than in the RPA with G₀W₀'s edge, and 0.40 higher in HSE06 (19 and 14% of G₀W₀'s gap). DD-PBE0's and HISS's differed from the RPA's by 2 and 5% of it (root mean squares), though their gaps are 17% wider.", "lab_check": "We found no measured thermodynamic level or formation energy of this defect in an amorphous film, so those and their trends with composition are unchecked. In crystalline ZnO, each method makes the vacancy deep, with no stable +1 charge, as is observed. Its filled level's depth there was 32% (1.0 eV) less than its absorption peak's energy in HSE06, which misses our bar of 0.8 eV, and 9 to 11% less in DD-PBE0 and HISS. With no bar set, 53 neutral vacancies' filled levels in amorphous InGaZnO₄ were compared with the mean optical depths of states in two sorts of transistor, which were put down to vacancies only by comparison with DFT. On average HSE06's were 17 and 31% too shallow, DD-PBE0's 36 and 13% too deep, and HISS's within 15%. HSE06's gap of amorphous InGaZnO₄ is 21% under measured ones, and DD-PBE0's and HISS's are 8 to 9% over.", "cell": {"name": "cell 4", "atoms": "In48 Zn24 O96", "side_Å": 13.02, "film's_density_g/cm³": 6.48, "defects_per_cm³": "5e+20"}, "table_in_r²SCAN": {"columns": "the O that was taken out and its metals; after a plain relaxation, the O whose place is vacant, the furthest move of an atom in Å and the energy; and the energy of the lowest minimum that was found with the first O's place vacant. Energies are in eV, over the table's lowest.", "rows": ["72 In3 105 2.8 1.70 none", "73 In4 73 1.1 2.00 1.85", "74 In4 74 0.9 1.49 1.49", "75 In4 75 0.9 1.96 1.81", "76 InZn3 76 1.4 1.20 0.69", "77 In3 77 1.2 1.20 1.20", "78 In3 78 0.8 0.16 0.03", "79 In3Zn 79 1.0 1.96 1.96", "80 In2Zn 80 0.8 1.40 1.26", "81 In2Zn2 81 1.0 1.87 1.04", "82 In2Zn2 82 0.5 1.05 1.05", "83 In3Zn 83 0.7 1.30 1.26", "84 In3Zn 84 0.7 0.81 0.43", "85 In2Zn 85 1.6 1.08 0.97", "86 In2Zn 86 0.7 1.84 1.41", "87 In4 87 0.6 2.07 1.33", "88 In3Zn 130 3.0 1.12 2.01", "89 In3 84 2.5 0.81 1.59", "90 InZn3 90 0.9 1.53 0.94", "91 In4 91 0.4 2.17 2.02", "92 In2Zn 92 0.9 1.44 1.31", "93 In4 93 1.1 2.10 2.10", "94 In2Zn2 94 0.7 1.40 0.10", "95 In3 95 0.3 1.56 1.56", "96 In4 96 0.6 2.77 2.77", "97 In2Zn3 97 1.0 0.64 0.64", "98 In2Zn2 98 1.5 0.51 0.51", "99 In3Zn 97 1.6 0.64 2.09", "100 In2Zn2 154 1.9 1.07 0.95", "101 In2Zn2 101 1.5 1.40 0.79", "102 In2Zn2 102 1.7 1.57 1.32", "103 In3Zn 103 0.9 0.88 0.64", "104 InZn3 104 0.7 1.29 0.64", "105 In3 105 0.5 1.70 1.51", "106 In4 106 1.4 0.85 0.78", "107 In4 107 1.5 2.17 2.17", "108 In4 108 0.8 2.19 2.19", "109 In4 109 1.0 1.71 1.71", "110 In3Zn 110 0.4 2.00 2.00", "111 In2Zn2 111 0.6 1.54 1.04", "112 In4 112 0.9 1.88 1.67", "113 In3Zn 113 0.6 1.32 1.32", "114 In4Zn 114 1.2 1.50 1.50", "115 In3Zn 115 0.5 1.77 1.61", "116 In2Zn 116 0.9 1.20 1.12", "117 In3Zn 117 0.9 2.21 2.21", "118 In2Zn 118 1.5 1.37 1.37", "119 In3Zn 119 0.7 1.66 1.11", "120 In4 120 1.6 1.10 1.10", "121 In4 121 0.4 1.21 1.13", "122 In2Zn 122 1.0 1.13 1.13", "123 In2Zn2 123 1.1 0.40 0.09", "124 In2Zn 124 1.2 0.00 0.00", "125 In3Zn 125 0.7 1.79 1.72", "126 In3Zn 126 0.9 1.36 1.36", "127 In2Zn 127 0.9 2.03 1.58", "128 InZn3 128 1.0 0.23 0.14", "129 In4 74 2.5 1.49 2.40", "130 In3 130 1.1 0.89 0.89", "131 In4 131 0.6 1.94 1.94", "132 InZn3 132 0.6 1.42 0.59", "133 In3 133 0.7 2.22 2.22", "134 Zn4 134 0.7 1.94 1.94", "135 In2Zn2 123 1.7 0.40 0.13", "136 In2Zn2 136 0.9 1.69 1.26", "137 In3Zn 137 1.0 1.47 1.47", "138 In3Zn 138 1.6 2.21 2.21", "139 InZn3 139 0.3 1.92 1.92", "140 In2Zn2 140 0.4 1.55 1.33", "141 In3Zn 154 2.0 0.64 1.34", "142 In2Zn 142 0.6 1.65 1.45", "143 In4 143 1.2 0.79 0.69", "144 In3Zn 144 1.4 1.33 1.33", "145 In3Zn 145 1.4 1.42 1.42", "146 In3Zn 78 1.7 0.83 1.73", "147 In3Zn 114 1.7 1.82 none", "148 InZn3 148 0.7 1.41 0.57", "149 In4 149 0.6 2.89 2.89", "150 In3Zn2 150 0.4 0.80 0.75", "151 In2Zn 151 0.5 1.98 1.98", "152 In4 152 0.8 2.49 2.49", "153 In3Zn 153 1.0 1.54 1.36", "154 In2Zn2 154 1.4 0.62 0.54", "155 In3 78 2.7 0.16 0.76", "156 In2Zn2 156 1.1 1.58 1.16", "157 In2Zn2 157 0.9 0.52 0.37", "158 In2Zn2 158 0.5 1.49 1.40", "159 In4 155 1.8 1.09 2.58", "160 In4Zn 160 1.1 1.01 1.01", "161 In2Zn 161 1.3 0.88 0.69", "162 In4 162 0.8 1.05 0.91", "163 In3 163 0.7 1.66 1.66", "164 InZn2 164 0.6 1.64 1.64", "165 InZn3 165 1.6 1.56 1.56", "166 In2Zn 166 1.4 1.16 1.16", "167 In3Zn 167 0.4 1.67 1.41"], "after_a_plain_relaxation": {"mean_eV": 1.41, "standard_deviation_eV": 0.57, "mean_by_metals_eV": {"In2Zn2": "1.17 at 16 sites", "In3": "1.21 at 10 sites", "In2Zn": "1.32 at 13 sites", "InZn3": "1.32 at 8 sites", "In3Zn": "1.44 at 22 sites", "In4": "1.78 at 21 sites"}}}, "cell's_gap_eV": {"r²SCAN": 0.88, "HSE06": 1.9, "DD-PBE0": 2.55, "HISS": 2.79, "HSE06, relaxed": 1.97}, "lowest_at_charge_+2": [{"site": "O 124 (In2Zn)", "its_metals_in_the_perfect_film_(and_how_many_O_each_has)": "Zn at 1.92 Å (4 O), In at 2.07 Å (6 O), In at 2.09 Å (5 O)", "film's_change": {"furthest_move": "In by 1.16 Å", "move_over_0.5_Å": "2 In, 1 O and 1 Zn", "bonds_broken": "2 In–O", "bonds_made": "3 In–O and 1 Zn–O"}, "atoms_within_3.5_Å_xyz": "In 0.83 -1.31 1.59; O 0.12 2.02 1.56; Zn 1.38 1.43 -1.67; O -1.44 -2.25 0.65; O 1.25 -2.68 0.05; O -2.84 0.36 0.80; O -0.41 1.87 -2.32; O 2.23 -0.26 -2.00; Zn -1.87 2.00 1.28; O -1.26 -1.63 -2.22; O 2.59 -0.24 1.55; Zn 2.21 1.62 1.33; Zn -0.42 -2.91 -0.99; O -0.50 -0.54 3.02; In -2.85 -1.34 -0.65; O 2.02 2.67 -0.36; Zn 2.61 -1.94 -1.06", "formation_energy_eV": {"r²SCAN": 1.06, "HSE06": 1.2, "DD-PBE0": 1.78, "HISS": 2.2, "HSE06, relaxed": 1.29}}, {"site": "O 78 (In3)", "its_metals_in_the_perfect_film_(and_how_many_O_each_has)": "In at 2.11 Å (5 O), In at 2.15 Å (6 O), In at 2.24 Å (5 O)", "film's_change": {"furthest_move": "O by 1.49 Å", "move_over_0.5_Å": "3 O, 1 Zn and 1 In", "bonds_broken": "2 In–O and 2 Zn–O", "bonds_made": "1 In–O and 1 Zn–O"}, "atoms_within_3.5_Å_xyz": "O 0.27 -1.26 -1.65; In 1.16 0.80 -1.78; In -1.53 -1.69 -0.61; O -1.10 1.70 1.30; O -0.83 1.23 -2.28; In -1.91 1.84 -0.63; O -2.81 -0.07 -0.44; O 2.65 1.18 -0.34; Zn 1.37 -2.57 -0.60; O -0.22 -3.18 0.27; Zn -1.24 0.58 2.95; O 0.04 -0.79 3.19; O 2.86 -1.67 0.37; In -0.46 -2.49 2.23; In 2.05 2.43 1.22; O 0.99 3.29 -0.39", "formation_energy_eV": {"r²SCAN": 1.09, "HSE06": 1.13, "DD-PBE0": 1.71, "HISS": 1.94, "HSE06, relaxed": 1.22}}, {"site": "O 124 (In2Zn)", "its_metals_in_the_perfect_film_(and_how_many_O_each_has)": "Zn at 1.92 Å (4 O), In at 2.07 Å (6 O), In at 2.09 Å (5 O)", "film's_change": {"furthest_move": "In by 1.16 Å", "move_over_0.5_Å": "2 In, 1 O and 2 Zn", "bonds_broken": "2 In–O and 1 Zn–O", "bonds_made": "3 In–O and 2 Zn–O"}, "atoms_within_3.5_Å_xyz": "In 0.80 -1.33 1.53; O 0.11 2.03 1.53; Zn 1.38 1.41 -1.67; O -1.39 -2.23 0.62; O 1.92 -0.36 -2.03; O 2.56 -0.25 1.47; O -2.85 0.36 0.77; O 1.31 -2.71 0.02; Zn -1.87 2.00 1.25; Zn 2.20 1.63 1.30; O -0.43 1.89 -2.33; O -1.29 -1.61 -2.24; O -0.50 -0.53 2.99; Zn -0.36 -2.88 -1.04; In -2.84 -1.34 -0.66; O 2.00 2.68 -0.38; Zn 2.65 -1.84 -1.08", "formation_energy_eV": {"r²SCAN": 1.1, "HSE06": 1.26, "DD-PBE0": 1.84, "HISS": 2.3, "HSE06, relaxed": 1.35}}], "lowest_at_charge_0,_from_216_starts": [{"site": "O 139 (InZn3)", "trapped_electrons": {"of_the_highest_filled_level": "In with 4 O has 16% (and gains 0.63 e), Zn with 3 O has 11% (and gains 0.29 e), Zn with 3 O has 9% (and gains 0.23 e)", "closest_of_those_metals": "In–Zn at 2.75 Å, against 3.09 in the perfect film"}, "film's_change": {"furthest_move": "O by 0.80 Å", "move_over_0.5_Å": "1 O", "bonds_broken": "2 Zn–O", "bonds_made": "1 In–O"}, "atoms_within_3.5_Å_xyz": "Zn -0.02 -0.91 1.32; In 0.82 -0.65 -1.37; Zn 1.07 1.45 0.38; O -0.73 2.33 -0.09; Zn -2.00 1.15 -0.99; O -0.43 0.45 2.61; O -1.08 0.25 -2.49; O -1.54 -2.15 1.47; O -3.08 -0.55 -0.33; O 1.31 -2.33 1.71; O 2.98 -1.18 -0.59; O 2.88 1.57 -0.25; O 0.33 -2.35 -2.48; In -1.03 2.50 2.13; O 1.15 2.53 2.10", "formation_energy_eV": {"r²SCAN": 2.64, "HSE06": 2.47, "DD-PBE0": 2.48, "HISS": 2.89, "HSE06, relaxed": 2.48}}, {"site": "O 139 (InZn3)", "trapped_electrons": {"of_the_highest_filled_level": "In with 4 O has 17% (and gains 0.66 e), Zn with 3 O has 11% (and gains 0.27 e), Zn with 3 O has 10% (and gains 0.23 e)", "closest_of_those_metals": "In–Zn at 2.74 Å, against 3.09 in the perfect film"}, "film's_change": {"furthest_move": "Zn by 0.32 Å"}, "atoms_within_3.5_Å_xyz": "Zn -0.13 -0.93 1.35; In 0.80 -0.66 -1.37; Zn 1.08 1.44 0.36; O -0.72 2.31 -0.11; Zn -2.00 1.16 -1.06; O -0.40 0.45 2.66; O -1.07 0.23 -2.54; O -1.96 -1.67 1.50; O 1.20 -2.31 1.76; O -3.14 -0.53 -0.54; O 2.99 -1.19 -0.57; O 2.90 1.54 -0.26; In -1.02 2.47 2.12; O 1.16 2.50 2.08; O 0.40 -2.38 -2.49", "formation_energy_eV": {"r²SCAN": 2.72, "HSE06": 2.57, "DD-PBE0": 2.57, "HISS": 3.03, "HSE06, relaxed": 2.57}}], "level_(+2/0)_from_the_conduction_edge_eV": {"r²SCAN": 0.79, "HSE06": 0.67, "DD-PBE0": 0.38, "HISS": 0.47, "HSE06, relaxed": 0.63}, "methods_agree_on_its_sign": true, "notes": ["The defect was undone at 27 minima of charge +2, and the film gained under 0.05 eV at each."], "run_times": ["rough r²SCAN relaxations of a search, in our DFT code, 83 runs (167 atoms): 112 to 754 s each on 8 vCPUs (AMD EPYC, Intel Xeon).", "relaxations with a learned potential, and not DFT, 2 runs (167 atoms): 77 to 92 s each on one shared H100.", "anneals by molecular dynamics, and relaxations with a learned potential, and not DFT, 2 runs (167 atoms): 300 to 301 s each on one shared H100.", "rough r²SCAN relaxations of a search, in our DFT code, 29 runs (167 atoms): 22 to 72 s each on one H200.", "r²SCAN single points at the search's sites, with the search for lower states, in our DFT code, 7 runs (167 atoms): 15 to 108 s each on one H200.", "r²SCAN relaxation and single point, in our DFT code, 9 runs (167 atoms): 11 to 18 s each on one H200.", "single points in HSE06, DD-PBE0, HISS, with the search for lower states, in our DFT code, 13 runs (167 to 168 atoms): 36 to 48 s each on one H200.", "HSE06 relaxation and single point, in our DFT code, 10 runs (167 to 168 atoms): 19 to 30 s each on one H200.", "r²SCAN relaxation and single point, in our DFT code (168 atoms): 150 s on 8 vCPUs (AMD EPYC).", "rough r²SCAN relaxations of a search, in our DFT code (168 atoms): 55 s on 4 vCPUs (AMD EPYC).", "single points in r²SCAN, HSE06, DD-PBE0, HISS, with the search for lower states, in our DFT code (168 atoms): 123 s on one H200.", "single points in HSE06, with the search for lower states, in our DFT code (168 atoms): 38 s on one H200.", "the whole cell's rough r²SCAN force constants, by finite differences, in our DFT code, 10 runs (167 atoms): 109 to 149 s each on one H200.", "r²SCAN saddle search and single point, in our DFT code, 3 runs (167 atoms): 12 to 19 s each on one H200.", "HSE06 saddle search and single point, in our DFT code, 2 runs (167 atoms): 26 to 30 s each on one H200.", "the molecule O₂ in each method, in our DFT code (2 atoms): 246 s on 8 vCPUs (AMD EPYC)."]}